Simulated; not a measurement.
{"formula": "Sr4Fe3IrO12", "space_group": "P4/m", "property": "electric field gradients and quadrupole couplings", "method": {"name": "r²SCAN+U (U = 2.5 eV on Fe)", "program": "dft", "known_error": "These runs use the DFT code's usual PAW data, as the ground state did."}, "notes": ["The gradients are for atoms at rest. Vzz is the tensor's principal value of largest size. A coupling is the size of eQVzz/h, for the isotope's tabulated quadrupole moment Q (Stone, IAEA, INDC(NDS)-0833, 2021). A site's number counts its element's sites in the structure's order.", "Spin–orbit coupling is left out, which can move the gradients at and beside Ir. In our tests it moved some heavy elements' by next to nothing, and Bi's in Bi₂Se₃ by over half.", "The gradients are those of the magnetic state, whose order, uneven filling of the orbitals or slight distortion can give a site a gradient or an asymmetry that the structure's symmetry forbids. Where it makes a site's atoms differ, the largest is given. An NQR line leaves out the hyperfine field of that order, which would split it.", "The gradient at Ir depends on how its open d shell is filled, which spin–orbit coupling, left out here, can change. In our tests on four salts of Fe with nearly degenerate d orbitals, the splittings were mostly 1.6 to 3 times too large.", "The remaining notes are on the crystal's structure and ground state.", "The magnetic orders were compared without spin–orbit coupling, which is strong on Ir, and can change which is lowest.", "r²SCAN+U can choose the wrong magnetic order, or give one to a crystal that really has none."], "caution": "The crystal's structure or ground state is in some doubt; see the notes after the results.", "values": {"sites": {"Sr": {"Vzz_1e21_V_per_m2": 3.05, "asymmetry": 0.33, "isotope": "87Sr", "quadrupole_coupling_size_MHz": 22.5, "highest_NQR_line_MHz": 3.71}, "Fe1": {"Vzz_1e21_V_per_m2": -3.13, "asymmetry": 0.0}, "Fe2": {"Vzz_1e21_V_per_m2": -4.85, "asymmetry": 0.0}, "Fe3": {"Vzz_1e21_V_per_m2": 6.01, "asymmetry": 0.0}, "Ir": {"Vzz_1e21_V_per_m2": -3.08, "asymmetry": 0.0, "Vzz_axis": "along c (towards a neighbouring O)", "isotope": "191Ir", "quadrupole_coupling_size_MHz": 60.8, "highest_NQR_line_MHz": 30.4}, "O1": {"Vzz_1e21_V_per_m2": 6.67, "asymmetry": 0.0, "isotope": "17O", "quadrupole_coupling_size_MHz": 4.13, "highest_NQR_line_MHz": 1.24}, "O2": {"Vzz_1e21_V_per_m2": 9.04, "asymmetry": 0.0, "isotope": "17O", "quadrupole_coupling_size_MHz": 5.59, "highest_NQR_line_MHz": 1.68}, "O3": {"Vzz_1e21_V_per_m2": 9.36, "asymmetry": 0.24, "isotope": "17O", "quadrupole_coupling_size_MHz": 5.79, "highest_NQR_line_MHz": 1.72}, "O4": {"Vzz_1e21_V_per_m2": 9.18, "asymmetry": 0.11, "isotope": "17O", "quadrupole_coupling_size_MHz": 5.68, "highest_NQR_line_MHz": 1.7}}}, "structure": {"cell": {"a": 5.465, "c": 8.012}, "sites": [["Sr", "4i", 0, 0.5, 0.2353], ["Fe", "1a", 0, 0, 0], ["Fe", "1b", 0, 0, 0.5], ["Fe", "1c", 0.5, 0.5, 0], ["Ir", "1d", 0.5, 0.5, 0.5], ["O", "2g", 0, 0, 0.2491], ["O", "2h", 0.5, 0.5, 0.2609], ["O", "4j", 0.2504, 0.2654, 0], ["O", "4k", 0.2029, 0.69, 0.5]], "relaxed_in": "r²SCAN+U (U = 2.5 eV on Fe)", "starting_structure": "a guess, made by putting other elements into another crystal's structure, and relaxing or resizing it with learned potentials"}, "ground_state": {"method": "r²SCAN+U", "program": "dft", "energy_above_hull_meV_per_atom": 0, "magnetic_order": "ferrimagnetic"}, "notes_on_the_results": {"notes": ["By Löwdin's projections in the DFT code, Ir's d orbitals hold 6.55 electrons, and dxy + dx²−y² − (dxz + dyz)/2 − dz² is +0.01, with z along the axis of Vzz. These counts move charge from anions to cations, so they compare only between sites with like neighbours, and to about 0.03 electron. A positive imbalance makes Vzz more positive, but uneven p orbitals, which aren't counted, often outweigh it.", "The gradient at Ir is less sure than the known error says.", "The remaining notes are on the crystal's structure and ground state.", "The electrons with a U may settle in several states, and this is the lowest that a search found in this cell.", "The crystal has moments on Ir, which has no U, and in our tests on such compounds the gap in r²SCAN+U was typically a third of HSE06's."]}, "run_times": {"this_property": ["r²SCAN+U single point with electric field gradients (20 atoms, 192 k-points, spin-polarised): 2.8 min on 4 vCPUs (Intel Xeon).", "r²SCAN+U single point (20 atoms, 192 k-points, spin-polarised): 36 s on 16 vCPUs (AMD EPYC).", "Together these used 21 vCPU-minutes."]}}